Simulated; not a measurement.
{"formula": "CaSbSe2F", "space_group": "P4/nmm", "property": "orbital make-up of the electronic states", "method": {"name": "r²SCAN+rVV10, with Löwdin's projections of the states", "program": "our DFT code", "known_error": "In our tests on 61 crystals, our DFT code and VASP agreed within 0.05 eV on a centre and 1 point on a share nine times in ten, but another choice of orbitals often changes a share by 10 to 60% of itself, and typically moves a centre by 0.1 eV, or by 0.3 for an early metal's d and 0.7 for a metal's p."}, "notes": ["Our DFT code projects the states on free atoms' orbitals, made orthogonal by Löwdin's method, and our own script averages over energy, so counts and shares are approximate.", "A shell's centre is the mean energy of the middle 80% of its filled states, over all its element's atoms, and its marks are the means around their 10% and 90% points. Its count includes its share of the bonds, so a formally empty shell has one too.", "What a shell has below the lowest energy that is counted, as in the 2s bands of N, O and F, is left out, so its count can be short.", "Energies are from the Fermi level, and states are counted down to −12 eV, or −17 for Sb 5s. A shell may have gaps between its marks, so its centre is a mean and needn't be a level. Weight in a distant band can pull a mark far out, and the centre too.", "Densities of states are of both spins, and are converged to about 5%, except beside narrow peaks and in dips. Those at the Fermi level are averaged over about 0.1 eV, so beside a steep edge they take in its tail.", "The rest of the states lies in shells that aren't named, such as most elements' outer s, or in no orbital, as between the atoms. Most metals' empty p shells aren't projected on, so their neighbours' counts and shares take in part of that weight.", "The empty d shell of Ca is projected on for the shares, and not for the counts.", "The d shell of Ca is wide enough to take in part of the neighbours' states, so its weight at the Fermi level can be too high.", "These states are calculated without spin–orbit coupling, which would split Sb 5p and Se 4p.", "The remaining notes are on the crystal's structure and ground state.", "The ground state's two gaps alone don't show whether spin–orbit coupling has inverted the bands."], "caution": "The crystal's structure or ground state is in some doubt; see the notes after the results.", "structure": {"origin_choice": 2, "cell": {"a": 3.983, "c": 14.131}, "sites": [["Ca", "2c", 0.25, 0.25, 0.0912], ["Sb", "2c", 0.25, 0.25, 0.6388], ["Se", "2c", 0.25, 0.25, 0.3888], ["Se", "2c", 0.25, 0.25, 0.8182], ["F", "2a", 0.75, 0.25, 0]], "relaxed_in": "r²SCAN+rVV10", "starting_structure": "a calculated one from the Alexandria database"}, "values": {"filled_shells": {"Sb 5s": {"electrons_per_atom": 1.8, "centre_eV": -9.24, "lower_mark_eV": -14.1, "upper_mark_eV": -2.2}, "Sb 5p": {"electrons_per_atom": 2.2, "centre_eV": -4.12, "lower_mark_eV": -5.9, "upper_mark_eV": -1.8}, "Se 4p": {"electrons_per_atom": 4.7, "centre_eV": -2.95, "lower_mark_eV": -6.0, "upper_mark_eV": -1.4}, "F 2p": {"electrons_per_atom": 5.8, "centre_eV": -6.23, "lower_mark_eV": -6.9, "upper_mark_eV": -5.4}}, "states_at_the_fermi_level_per_eV_per_atom": 0.01, "mean_states_per_eV_per_atom_in_ranges_from_the_fermi_level": {"−1.5 to 0 eV": 0.19, "−0.3 to 0 eV": 0.004, "0 to 0.3 eV": 0.07, "0 to 1.5 eV": 0.15}, "shares_at_the_fermi_level_percent": {"Sb 5p": 50, "Se 4p": 28, "Sb 5s": 9, "Ca 3d": 1, "the rest": 12}, "states_at_the_fermi_level_per_eV_per_atom_of_its_element": {"Ca 3d": 0.001, "Sb 5s": 0.004, "Sb 5p": 0.024, "Se 4p": 0.007, "F 2p": 0.0}}, "ground_state": {"method": "r²SCAN+rVV10", "program": "our DFT code", "energy_above_hull_meV_per_atom": 22, "magnetic_order": "none"}, "notes_on_the_results": {"notes": ["Within 1.5 eV of the Fermi level the density of states, per eV and atom and averaged over about 0.1 eV, is highest (0.72) at the lower end of that range. Unaveraged, it is under 0.002, as in a gap or a very light band, from about −0.17 to +0.13 eV.", "The remaining notes are on the crystal's structure and ground state.", "The ground state's bands, in r²SCAN+rVV10, touch or overlap only slightly, and that functional can close a real gap."]}, "run_times": {"this_property": ["Our DFT code, r²SCAN+rVV10 single point with density of states, 2 runs (10 atoms, 192 k-points, 1,445-point k-mesh for the density of states): 17 to 19 s each on 16 vCPUs (AMD EPYC).", "Of these, the runs added for the analysis of the shells (methods run: r²SCAN+rVV10) used 5.1 vCPU-minutes.", "Of these, the runs added for the analysis of the Fermi level (methods run: r²SCAN+rVV10) used 4.5 vCPU-minutes.", "A calculation may also rest on runs that weren't added for it."]}}